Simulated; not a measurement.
{"formula": "Zr3O", "space_group": "R-3c", "property": "lattice thermal conductivity", "of": {"temperature_K": 300}, "method": {"name": "the phonons' Boltzmann equation with three-phonon, four-phonon and isotope scattering but none by electrons, and wave-like tunnelling between branches, on forces from r²SCAN", "program": "The DFT code, phono3py 4.13 and FourPhonon 1.3, with our own scripts for the force constants", "known_error": "In our test on six metals, against the lattice's part in published calculations that have the electrons' scattering, three came within 15% and three were about 2 to 4 times too high, and four carbides and nitrides that we checked for their high values were 4 to 9 times too high."}, "notes": ["The conductivity is a mean over directions, for the perfect lattice as it is at 0 K, whether or not that survives to this temperature.", "The force constants were fitted to the forces in 108 randomly displaced supercells, without the long-range forces of Born charges, which need a gap.", "In r²SCAN the crystal has no gap, or one of under 0.1 eV. Heat that electrons carry, which is most of a good metal's, is left out, and so is their scattering of phonons. In our test, InAs, InSb and black phosphorus, whose calculated gaps are under 0.1 eV, came within 13% of their measured conductivities. Cu, TiC and θ-TaN came within 15% of the lattice's part in published calculations that have that scattering, but W was 4 times as high. Al was about 2 to 3.5 times as high as published even without it.", "The strongest bonds set the cubic forces' share, which says little of a loosely held atom.", "The carriers' medians are weighted by the heat that each mode carries, and that of the free path needn't be the product of the other two. These medians follow whichever modes still carry the heat, so more scattering can raise them.", "Branches are counted from the lowest at each wavevector.", "The phonons' mesh has 1,089 wavevectors, and a listed mode's share of the heat is that of all its equivalent wavevectors together. The modes nearest Γ also stand for the longer waves that the mesh misses, so their shares, and those of the lowest frequencies, depend on the mesh.", "Tunnelling between branches is in the conductivity, and is left out of the shares of the heat and of the medians. Tunnelling isn't calculated again for any figure in grains, with one isotope or without four-phonon scattering.", "The grains' walls are taken to scatter every phonon.", "The heat capacity and the diffusivity too are the vibrations' alone.", "The supercells' electrons are smeared by 0.2 eV, which weakens any anomaly that comes from the Fermi surface.", "Wavevectors q are in the reciprocal axes of the conventional cell."], "caution": "Some of these results are doubtful; see the notes after them.", "structure": {"cell": {"a": 5.656, "c": 15.581}, "sites": [["Zr", "18e", 0.3419, 0, 0.25], ["O", "6b", 0, 0, 0]], "relaxed_in": "r²SCAN", "starting_structure": "a measured one from the Crystallography Open Database"}, "values": {"conductivity_W_per_m_K": 16, "conductivity_by_axis_W_per_m_K": {"a": 15, "b": 15, "c": 18}, "isotopically_pure_conductivity_W_per_m_K": 18, "conductivity_in_100_nm_grains_W_per_m_K": 11, "lattice_thermal_diffusivity_mm2_per_s": 8.0, "isochoric_heat_capacity_MJ_per_m3_K": 2.05, "heat_carriers": {"median_free_path_nm": 40, "median_speed_km_per_s": 2.7, "median_lifetime_ps": 16, "percent_of_heat_capacity_that_carries_half_the_heat": 4.5}, "frequency_below_which_heat_is_carried_cm-1": {"50%": 95, "90%": 160}, "percent_of_heat_by_frequency_cm-1": {"0 to 40": 13, "40 to 60": 13, "60 to 80": 11, "80 to 100": 17, "100 to 120": 12, "120 to 140": 12, "140 to 160": 11, "160 to 180": 6, "over 180": 5}, "percent_of_heat_by_branch": {"1": 20, "2": 23, "3": 24, "4": 5, "5": 6, "6": 5, "7 to 24": 18}, "modes_that_carry_the_most_heat": [{"branch": 3, "at": "q = (1/11, 0, 0)", "equivalent_wavevectors": 6, "frequency_cm-1": 35, "speed_km_per_s": 5.6, "lifetime_ps": 69, "percent_of_heat": 3.4}, {"branch": 3, "at": "q = (0, 1/11, 1/3)", "equivalent_wavevectors": 6, "frequency_cm-1": 57, "speed_km_per_s": 5.8, "lifetime_ps": 37, "percent_of_heat": 1.9}, {"branch": 3, "at": "q = (1/11, 0, 1/3)", "equivalent_wavevectors": 6, "frequency_cm-1": 53, "speed_km_per_s": 5.5, "lifetime_ps": 37, "percent_of_heat": 1.8}, {"branch": 2, "at": "q = (1/11, 0, 0)", "equivalent_wavevectors": 6, "frequency_cm-1": 21, "speed_km_per_s": 3.5, "lifetime_ps": 85, "percent_of_heat": 1.6}, {"branch": 3, "at": "q = (1/11, 1/11, 1/3)", "equivalent_wavevectors": 12, "frequency_cm-1": 73, "speed_km_per_s": 5.3, "lifetime_ps": 21, "percent_of_heat": 1.5}, {"branch": 3, "at": "q = (0, 0, 1/3)", "equivalent_wavevectors": 2, "frequency_cm-1": 41, "speed_km_per_s": 5.8, "lifetime_ps": 49, "percent_of_heat": 1.2}, {"branch": 2, "at": "q = (1/11, 0, 1/3)", "equivalent_wavevectors": 6, "frequency_cm-1": 33, "speed_km_per_s": 3.4, "lifetime_ps": 59, "percent_of_heat": 1.1}, {"branch": 3, "at": "q = (1/11, 1/11, 2/3)", "equivalent_wavevectors": 12, "frequency_cm-1": 99, "speed_km_per_s": 4.7, "lifetime_ps": 20, "percent_of_heat": 1.0}], "heat_capacity_weighted_anharmonic_linewidth_percent_of_frequency": 0.47, "cubic_forces_at_classical_thermal_displacements_percent_of_harmonic": 13, "four_phonon_percent_of_heat_carrying_phonons_scattering": 4, "tunnelling_percent_of_conductivity": 1}, "ground_state": {"method": "r²SCAN", "program": "dft", "energy_above_hull_meV_per_atom": 0, "magnetic_order": "none"}, "notes_on_the_results": {"notes": ["Its phonons live so long that scattering by electrons, which is left out, may well dominate. So the conductivity may be several times too high, and fall too fast with temperature.", "The conductivity would be 4% higher without four-phonon scattering, and 2% lower in the relaxation-time approximation.", "Our own correction for the longest sound waves, which phono3py's mesh samples poorly, gives 7% of the conductivity.", "A separate calculation of its harmonic spectrum, by frozen waves, found no imaginary mode at its own wavevectors."]}, "run_times": {"this_property": ["Drawing of randomly displaced supercells: 1 s on 4 vCPUs (AMD EPYC).", "r²SCAN single point, 112 runs: from 8 s (24 atoms, 36 k-points) to 89 s (40 atoms, 72 k-points) on 16 vCPUs, summing to 47 min.", "phono3py and FourPhonon, phonon Boltzmann transport with three-phonon scattering and randomly sampled four-phonon processes, after a fit of force constants to given forces (8 atoms, 1,089 three-phonon q-points): 2.5 min on 16 vCPUs (Intel Xeon).", "Together these used 13 vCPU-hours."]}}